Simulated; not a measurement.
{"title": "Infrared bands before and after a step. Ligand exchange on a hydrogen-ended face, on Si(100)-(2×1), with one H on each dimer atom: HfI₄ binds at Si–H and loses I as HI", "sort": "ligand exchange on a hydrogen-ended face", "process": "Steps of this sort occur in a precursor's half-cycle of atomic layer deposition. These molecules and this surface are one of many combinations that were calculated for comparison, and need not be a working process.", "equation": "Si–H* + HfI₄ → Si–HfI₃* + HI", "notation": "A star marks what is bound to the surface.", "surface": "Si(100)-(2×1), with one H on each dimer atom", "molecules": ["HfI₄, hafnium tetraiodide", "HI, hydrogen iodide"], "series": [{"series": "on several surfaces: HfI₄ binds at X–H and loses I as HI", "what_changes": "the surface", "here": "Si(100)-(2×1), with one H on each dimer atom"}, {"series": "on Si(100)-(2×1), with one H on each dimer atom: MI₄ binds at Si–H and loses I as HI", "what_changes": "the central atom M", "here": "Hf"}, {"series": "on Si(100)-(2×1), with one H on each dimer atom: HfL₄ binds at Si–H and loses L as HL", "what_changes": "the ligand L", "here": "I"}], "method": {"structures": "The slab was cut from the bulk crystal, with 7 atomic layers and an H-capped back. The lowest 2 layers and their H are held. The cell has r²SCAN+rVV10's own lattice constants. This is the flat monohydride, whereas a wafer that was last cleaned in HF is rougher and richer in H. A learned potential (or in a few steps a rule) proposed the step's product, and r²SCAN+rVV10 in our DFT code relaxed it and the surface before the step. Lower forms may exist. The periodic cell is 10.87 by 10.87 Å at 90°, with about 10 Å of vacuum along z. For this record each method relaxed all but the 32 held atoms again, in that same cell, by our quasi-Newton optimiser on VASP's forces, to 0.015 eV/Å unless a doubt says otherwise.", "dft": "Plane-wave PAW DFT in VASP 6.6.1, with a cutoff of 520 eV, a 2×2 mesh of k-points shifted from Γ by 0.5 and 0.5 of a step, Gaussian smearing of 0.01 eV, a dipole correction, and no spin unless a note says so. A value is r²SCAN+rVV10's unless it names another method.", "vibrations": "Each method's force constants are from central differences of its forces, at ±0.03 Å, or ±0.015 Å for an H on C, N, O, F or another H. Only the atoms whose positions are listed move: the added and the reacting groups, some other groups whose bond to H the step stretches, shortens or turns, and some of the atoms that hold them. The others are held in place, and atoms that a translation of the slab relates share their constants.", "bands": "A band gathers nearby modes with one assignment, and gives their summed intensity and their mean wavenumber, weighted by the intensities of r²SCAN+rVV10's modes. Another method's modes, and those with every moving H replaced by D, are matched by overlap, and left out where that is poor. Modes under 300 cm⁻¹ aren't given, nor the slab's own, nor most that are dark because like groups move out of phase. A band's coupling is the kinetic energy that the held neighbours would have as free masses, as a share of its own. It's stated from 4%, where the band is less sure, and the band is left out from 8%, or from 30% for a ligand's own motion. Some that are given still lie among the slab's own phonons, and would mix with them.", "assignments": "Our code makes the assignments, by each bond's share of the potential energy and the bends' kinetic energies. Shares are rough for bends, and for bonds in a ring or a bridge, so a name with a share under half is unsure too. “On” lists a group's bonded neighbours, and a dash says nothing of a bond's order. A force constant is the Cartesian one between the bond's two atoms, along the bond, and not a valence one.", "intensities": "An intensity is the usual double-harmonic one, per mole of cells, for only the named directions of the field. The normal one is from the slope of the whole cell's dipole, so it includes the slab's screening, and is that for a field in the vacuum. That slope is found from the forces in fields of ±0.1 V/Å. The in-plane one sums both directions, from PBEsol's Born charges by perturbation theory, with no dipole correction. These are rough on so few k-points, and what their sum misses zero by is taken off the slab's own heavy atoms. No in-plane one is given for a structure with spin, a gap under 0.5 eV or Born charges that failed our checks, where a band that looks weak may be strong for a field along the surface.", "anharmonicity": "“With anharmonicity” is an estimate for stretches of H, which takes each bond as a Morse oscillator whose exponent is from DFT's forces at ±0.06 Å, with one exponent for all of a carbon's H. It's rough for hydrogen-bonded groups."}, "known_errors": ["Against 31 measured bands of groups on semiconductors, r²SCAN+rVV10's wavenumbers (with anharmonicity for stretches of H, and otherwise harmonic) are a median 0.6% off, or 12 cm⁻¹, with 12 too high. 30 are within 6%, and the worst is 7% off. Of 23 differences of 20 cm⁻¹ or more between like bands, 23 have the right sign, and their median error is 30%. That passed our marks, which were a median of 2.5%, nine in ten within 6%, four signs in five, and differences to 50%.", "Intensities weren't checked on surfaces. In 21 measured bands of 8 small gases, r²SCAN+rVV10's are a median 18% off, and lie between 0.7 and 1.6 times the measured ones, which are themselves unsure by 10 to 20%.", "The former's intensities of over 10 km/mol changed by a median of under 1% (at most 87%).", "The former's intensities of over 10 km/mol changed by a median 3% (at most 25%).", "Wavenumbers are unscaled, and are for this one structure at rest, with its periodic images moving in phase. Overtones, Fermi resonances, line widths, temperature, other conformers and sites, and coupling to groups that are held are all left out."], "before_the_step": {"moving_atoms": "Si₂H₂", "modes_given": "6 of 12", "bands": [{"assignment": "Si–H stretch of SiH on three Si", "at": "Si52 Si55", "modes": 2, "harmonic_per_cm": {"r²SCAN+rVV10": 2156, "rev-vdW-DF2": 2081, "PBEsol": 2095}, "with_anharmonicity_per_cm": 2075, "harmonic_with_D_per_cm": 1551, "bond_Å": {"r²SCAN+rVV10": 1.493, "rev-vdW-DF2": 1.505, "PBEsol": 1.506}, "force_constant_eV_per_Å2": 16.1}, {"assignment": "bend of SiH on three Si", "at": "Si52 Si55", "modes": 4, "harmonic_per_cm": {"r²SCAN+rVV10": 619, "rev-vdW-DF2": 592, "PBEsol": 583}, "range_per_cm": [613, 621], "harmonic_with_D_per_cm": 458, "normal_intensity_km_per_mol": {"r²SCAN+rVV10": 0.5, "rev-vdW-DF2": 0.4, "PBEsol": 0.3}}], "agreement": "rev-vdW-DF2's wavenumbers lie a mean 3.9% below r²SCAN+rVV10's. PBEsol's wavenumbers lie a mean 4.3% below r²SCAN+rVV10's.", "positions_Å": "Si52 4.93 3.23 13.69; Si55 8.66 -0.51 13.69; H76 5.31 2.85 15.09; H79 8.28 -0.13 15.09"}, "after_the_step": {"moving_atoms": "HfSi₂HI₃", "modes_given": "3 of 21", "bands": [{"assignment": "Si–H stretch of SiH on three Si", "at": "Si52", "modes": 1, "harmonic_per_cm": {"r²SCAN+rVV10": 2179, "rev-vdW-DF2": 2102}, "with_anharmonicity_per_cm": 2100, "harmonic_with_D_per_cm": 1567, "bond_Å": {"r²SCAN+rVV10": 1.489, "rev-vdW-DF2": 1.502}, "force_constant_eV_per_Å2": 16.2}, {"assignment": "bend of SiH on three Si", "at": "Si52", "modes": 2, "harmonic_per_cm": {"r²SCAN+rVV10": 612, "rev-vdW-DF2": 587}, "range_per_cm": [607, 617], "harmonic_with_D_per_cm": 453, "normal_intensity_km_per_mol": {"r²SCAN+rVV10": 0.3, "rev-vdW-DF2": 0.3}}], "strongest_left_out_for_their_coupling": ["Hf–Si stretch of Si on Hf and three Si"], "agreement": "rev-vdW-DF2's wavenumbers lie a mean 3.8% below r²SCAN+rVV10's.", "positions_Å": "Si52 4.90 3.24 13.67; Si55 8.66 -0.49 13.76; H76 5.23 2.86 15.07; Hf81 8.73 -0.16 16.40; I83 7.44 -2.23 17.46; I84 11.25 -0.10 17.28; I85 7.59 2.18 16.91"}, "difference_spectrum": {"about": "r²SCAN+rVV10's harmonic spectrum of the moving groups alone, after the step less before, for a field along the normal, with Gaussian lines 20 cm⁻¹ wide at half height. These are its largest peaks above 950 cm⁻¹ that come from the bands given, each as the km/mol of one line of the same height. A band that only shifts makes a loss beside a gain, though one of the two can be too low or too weak to be listed. Gases aren't included. Nor are any groups that were held, whose intensities can change by as much or more, as an adsorbate screens or turns them.", "peaks": [{"per_cm": 2181, "mostly": "Si–H stretch of SiH on three Si"}, {"per_cm": 2157, "mostly": "Si–H stretch of SiH on three Si"}]}, "notes": ["PBEsol gives no values after the step. It relaxed to another structure than r²SCAN+rVV10's, in which Si54–Hf81 formed."], "run_times": ["r²SCAN+rVV10 relaxation in VASP, after a rough warm-up in PBEsol, 2 runs (80 to 83 atoms): 353 to 487 s each on 32 vCPUs (AMD EPYC).", "r²SCAN+rVV10 force constants and dipole derivatives by finite differences in VASP, after a rough warm-up in PBEsol, 4 runs (80 to 83 atoms): 1,701 to 3,617 s each on 32 vCPUs (AMD EPYC, Intel Xeon).", "r²SCAN+rVV10 forces in two fields along the normal in VASP, after a rough warm-up in PBEsol, 2 runs (80 to 83 atoms): 317 to 508 s each on 32 vCPUs (AMD EPYC).", "rev-vdW-DF2 relaxation in VASP, after a rough warm-up in PBEsol, 2 runs (80 to 83 atoms): 439 to 780 s each on 16 vCPUs (AMD EPYC, Intel Xeon).", "rev-vdW-DF2 force constants and dipole derivatives by finite differences in VASP, after a rough warm-up in PBEsol, 3 runs (80 to 83 atoms): 1,225 to 7,355 s each on 16 vCPUs (AMD EPYC).", "rev-vdW-DF2 forces in two fields along the normal in VASP, after a rough warm-up in PBEsol, 2 runs (80 to 83 atoms): 643 to 817 s each on 16 vCPUs (AMD EPYC, Intel Xeon).", "PBEsol relaxation in VASP, after a rough warm-up in PBEsol, 2 runs (80 to 83 atoms): 270 to 2,840 s each on 16 vCPUs (AMD EPYC).", "PBEsol force constants and dipole derivatives by finite differences in VASP, after a rough warm-up in PBEsol, 3 runs (80 to 83 atoms): 850 to 3,138 s each on 16 vCPUs (AMD EPYC, Intel Xeon).", "PBEsol Born charges by perturbation theory in VASP, after a rough warm-up in PBEsol, 2 runs (80 to 83 atoms): 1,192 to 3,756 s each on 16 vCPUs (AMD EPYC, Intel Xeon).", "PBEsol forces in two fields along the normal in VASP, after a rough warm-up in PBEsol, 2 runs (80 to 83 atoms): 228 to 401 s each on 16 vCPUs (AMD EPYC, Intel Xeon)."]}